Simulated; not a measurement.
{"formula": "IrIn3", "space_group": "Pnma", "property": "orbital make-up of the electronic states", "method": {"name": "r²SCAN, with Löwdin's projections of the states", "program": "our DFT code", "known_error": "In our tests on 61 crystals, our DFT code and VASP agreed within 0.05 eV on a centre and 1 point on a share nine times in ten, but another choice of orbitals often changes a share by 10 to 60% of itself, and typically moves a centre by 0.1 eV, or by 0.3 for an early metal's d and 0.7 for a metal's p."}, "notes": ["Our DFT code projects the states on free atoms' orbitals, made orthogonal by Löwdin's method, and our own script averages over energy, so counts and shares are approximate.", "A shell's centre is the mean energy of the middle 80% of its filled states, over all its element's atoms, and its marks are the means around their 10% and 90% points. Its count includes its share of the bonds, so a formally empty shell has one too.", "Energies are from the Fermi level, and states are counted down to −12 eV, or −17 for In 5s and In 5p. A shell may have gaps between its marks, so its centre is a mean and needn't be a level. Weight in a distant band can pull a mark far out, and the centre too.", "Densities of states are of both spins, and are converged to about 5%, except beside narrow peaks and in dips. Those at the Fermi level are averaged over about 0.1 eV, so beside a steep edge they take in its tail.", "The rest of the states lies in shells that aren't named, such as most elements' outer s, or in no orbital, as between the atoms. Most metals' empty p shells aren't projected on, so their neighbours' counts and shares take in part of that weight.", "These states are calculated without spin–orbit coupling, which would split In 5p and Ir 5d."], "structure": {"cell": {"a": 7.494, "b": 8.349, "c": 5.345}, "sites": [["Ir", "4c", 0.1281, 0.25, 0.0624], ["In", "4c", 0.4914, 0.25, 0.918], ["In", "8d", 0.1686, 0.5537, 0.8634]], "relaxed_in": "r²SCAN", "starting_structure": "a calculated one from the Materials Project"}, "values": {"filled_shells": {"Ir 5d": {"electrons_per_atom": 8.1, "centre_eV": -2.82, "lower_mark_eV": -4.7, "upper_mark_eV": -1.4}, "In 5s": {"electrons_per_atom": 1.1, "centre_eV": -5.9, "lower_mark_eV": -9.3, "upper_mark_eV": -2.2}, "In 5p": {"electrons_per_atom": 1.9, "centre_eV": -3.89, "lower_mark_eV": -8.2, "upper_mark_eV": -0.7}}, "states_at_the_fermi_level_per_eV_per_atom": 0.37, "mean_states_per_eV_per_atom_in_ranges_from_the_fermi_level": {"−1.5 to 0 eV": 0.4, "−0.3 to 0 eV": 0.4, "0 to 0.3 eV": 0.32, "0 to 1.5 eV": 0.3}, "shares_at_the_fermi_level_percent": {"In 5p": 53, "Ir 5d": 28, "In 5s": 13, "the rest": 6}, "states_at_the_fermi_level_per_eV_per_atom_of_its_element": {"Ir 5d": 0.41, "In 5s": 0.064, "In 5p": 0.26}}, "ground_state": {"method": "r²SCAN", "program": "our DFT code", "energy_above_hull_meV_per_atom": 0, "magnetic_order": "none"}, "notes_on_the_results": {"notes": ["Within 1.5 eV of the Fermi level the density of states, per eV and atom and averaged over about 0.1 eV, is highest (0.58) at −1.25 eV. Within 1.5 eV of the Fermi level it is lowest (0.20) at −0.65 eV."]}, "run_times": {"this_property": ["Our DFT code, r²SCAN single point with density of states (16 atoms, 175 k-points, 864-point k-mesh for the density of states): 48 s on 16 vCPUs (AMD EPYC)."]}}